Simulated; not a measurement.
{"formula": "Cs2Y2Te3Se", "space_group": "P3m1", "property": "Bader charges", "method": {"name": "r²SCAN+rVV10, with Bader's analysis of the density", "program": "our DFT code", "known_error": "In our tests on over 100 crystals, our DFT code's and VASP's mean charges of an element differed by 0.01 e in the median, and by about 0.3 e at most, in perchlorates, where our DFT code's match a calculation with all the electrons."}, "notes": ["Sites are numbered by element in the order of the structure's list, and are given only where an element's atoms differ by 0.05 e or more.", "A Bader charge is not an oxidation state: in a salt it's usually smaller, and in an alloy it also counts how the atoms share the space.", "Our own script averages the atoms' charges, and gives any maximum of the density on a bond between two like atoms of a non-metal or metalloid to those atoms.", "The values leave out spin–orbit coupling.", "The remaining notes are on the crystal's structure and ground state.", "The gap in r²SCAN+rVV10 is typically 20 to 30% too narrow, by our tests.", "With spin–orbit coupling a gap in r²SCAN+rVV10 is usually too narrow, so it needn't be nearer the real one than the gap without."], "structure": {"cell": {"a": 4.421, "c": 17.453}, "sites": [["Cs", "1a", 0, 0, 0], ["Cs", "1b", "1/3", "2/3", 0.487], ["Y", "1c", "2/3", "1/3", 0.2298], ["Y", "1c", "2/3", "1/3", 0.7436], ["Te", "1a", 0, 0, 0.33], ["Te", "1a", 0, 0, 0.6444], ["Te", "1b", "1/3", "2/3", 0.8429], ["Se", "1b", "1/3", "2/3", 0.1466]], "relaxed_in": "r²SCAN+rVV10", "starting_structure": "a calculated one from the Open Quantum Materials Database"}, "values": {"mean_charges_e": {"Cs": 0.75, "Y": 1.91, "Te": -1.31, "Se": -1.4}, "charges_of_unlike_sites_e": {"Y1": 1.94, "Y2": 1.88}, "mean_basin_volumes_Å3": {"Cs": 39.0, "Y": 16.4, "Te": 48.0, "Se": 40.6}}, "ground_state": {"method": "r²SCAN+rVV10", "program": "our DFT code", "energy_above_hull_meV_per_atom": 11, "magnetic_order": "none"}, "run_times": {"this_property": ["Our DFT code, r²SCAN+rVV10 single point with Bader charges (8 atoms, 225 k-points): 61 s on 4 vCPUs (Intel Xeon)."]}}